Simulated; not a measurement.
{"formula": "SrLa2RhO6", "space_group": "P2_1/c", "property": "surface energy and band edges", "of": {"face": "(0 0 1)", "terminations": ["O, with O at 0.23 Å and SrRh at 0.67 Å beneath it as cut", "O, with 2 La at 0.26 Å beneath it as cut"]}, "method": {"name": "r²SCAN on a slab, with HSE06 for the band edges that are marked so", "program": "dft", "known_error": "Magnets with a gap are untested, and on ten faces of other crystals ionisation energies were on average 0.8 eV too low in r²SCAN and 0.4 eV off in HSE06, and up to 1.7 and 1.1 too low."}, "notes": ["The slab was started in the crystal's magnetic order, and no other was tried at the face.", "The moments are sizes, for each element's outermost atoms, however deep those lie. Each is within a sphere whose radius is about 0.4 of its atom's shortest bond, so a change in that bond at the face changes the value by that alone.", "The cut breaks 17.1 La–O (2.39 to 3.13 Å), 2.9 Rh–O (2.00 Å) and 2.9 Sr–O (2.46 Å) bonds per nm², for the two new faces together.", "The slab's two sides differ, so its energy and stress are their means, and any pair of numbers is in the order of the terminations.", "The slab's atoms weren't shaken in DFT, so any distortion that orders the orbitals at the face may have been missed. In our tests with a U on six faces whose ions have a choice of orbitals, shaking lowered two surface energies, by 12 and 23%.", "The slab is bare and stoichiometric. A learned potential (PET-OMat) chose its cut and starting positions, from which r²SCAN relaxed it, with its middle held. A reconstruction may have been missed.", "The remaining notes are on the crystal's structure and ground state.", "r²SCAN can choose the wrong magnetic order, or give one to a crystal that really has none."], "caution": "Some of these results are doubtful; see the notes after them.", "structure": {"cell": {"a": 5.721, "b": 6.115, "c": 10.143, "beta": 125.21}, "sites": [["La", "4e", 0.2246, 0.0587, 0.7463], ["Sr", "2a", 0, 0, 0], ["Rh", "2d", 0.5, 0, 0.5], ["O", "4e", 0.1647, 0.1755, 0.4465], ["O", "4e", 0.2498, 0.721, 0.4193], ["O", "4e", 0.4077, 0.0632, 0.2809]], "relaxed_in": "r²SCAN", "starting_structure": "a guess, made by putting other elements into a known structure and scaling its cell", "slab": {"atoms": 60, "thickness_A": 24.9, "surface_cell": {"a": 5.72, "b": 6.12, "gamma": 90.0}}}, "values": {"mean_surface_energy_J_per_m2": 1.05, "ionisation_energy_eV": [3.59, 2.94], "electron_affinity_eV": [3.34, 2.69], "ionisation_energy_hse06_eV": [3.87, 4.21], "electron_affinity_hse06_eV": [2.15, 2.49], "mean_tensile_surface_stress_averaged_over_directions_N_per_m": 0.3, "outer_atoms_move_out_from_slab_middle_A": [{"O": -0.52}, {"O": -0.1}], "moment_within_spheres_of_topmost_atoms_μB": [{"Rh": 0.75}, {"Rh": 0.05}], "their_moment_within_spheres_in_the_crystal_μB": [{"Rh": 0.55}, {"Rh": 0.55}]}, "ground_state": {"method": "r²SCAN", "program": "dft", "energy_above_hull_meV_per_atom": 68, "magnetic_order": "ferromagnetic"}, "notes_on_the_results": {"notes": ["HSE06 changes the step in potential across the face by 0.7 eV, far more than usual, so its band edges are less sure.", "Another cut of this face, which the learned potential puts about as low or lower, wasn't calculated to the end or failed a check.", "The remaining notes are on the crystal's structure and ground state.", "The crystal's relaxation moved far from the starting structure.", "Without a U, the gap in r²SCAN of a compound with moments on an open d shell can be several times too narrow.", "The ground state leaves out spin–orbit coupling, which is strong on Rh, and can change or remove the moments, and with them the order and any gap."]}, "run_times": {"this_property": ["The learned potential PET-OMat, first guess at the structure, which DFT may not use (20 atoms): 14 s on 4 vCPUs (AMD EPYC).", "The learned potential PET-OMat, screening and relaxations of candidate slabs, 3 runs (at most 96 atoms): from 2.0 min (1 face) to 9.3 min (14 faces) on 16 vCPUs (AMD EPYC), summing to 15 min.", "r²SCAN relaxation in a fixed cell, 9 runs (spin-polarised, cell with vacuum): from 76 s (40 atoms, 12 k-points, 6 steps) to 13 min (60 atoms, 42 k-points, 7 steps) on 16 vCPUs (Intel Xeon), summing to 49 min.", "r²SCAN relaxation in a fixed cell (120 atoms, 21 k-points, spin-polarised, cell with vacuum, 10 steps): 27 min on 32 vCPUs (Intel Xeon).", "r²SCAN single point, 19 runs (spin-polarised): from 18 s (20 atoms, 5×5×5 k-mesh) to 30 min (60 atoms, 90 k-points, cell with vacuum) on 16 vCPUs (Intel Xeon), summing to 2.1 h.", "r²SCAN single point, 2 runs (120 atoms, 50 k-points, spin-polarised, cell with vacuum): 22 min each on 32 vCPUs (Intel Xeon).", "r²SCAN single point with band energies, 4 runs (spin-polarised): from 20 s (20 atoms, 64 k-points, bands at 1 k-point) to 25 min (60 atoms, 90 k-points, bands at 29 k-points, cell with vacuum) on 16 vCPUs (Intel Xeon), summing to 35 min.", "r²SCAN single point with band energies (20 atoms, 30 k-points, bands at 1 k-point, spin-polarised): 35 s on 4 vCPUs (Intel Xeon).", "r²SCAN single point with band energies (120 atoms, 50 k-points, bands at 22 k-points, spin-polarised, cell with vacuum): 26 min on 32 vCPUs (Intel Xeon).", "HSE06 single point with band energies (20 atoms, 30 k-points, bands at 4 k-points, spin-polarised): 1.9 min on 16 vCPUs (Intel Xeon).", "HSE06 single point, 3 runs (40 atoms, spin-polarised, cell with vacuum): from 6.0 min (6 k-points) to 9.8 min (16 k-points) on 16 vCPUs (Intel Xeon), summing to 23 min.", "Together these used 119 vCPU-hours.", "These runs were for 4 cuts of its faces together."]}}